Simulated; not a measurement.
{"film": "amorphous InGaZnO₄ of low density (4.75 g/cm³)", "defect": "one N in place of an O", "series": "N atoms in place of O in amorphous InGaZnO₄ of low density (4.75 g/cm³), from site to site", "method": "Plane-wave PAW DFT in our DFT code, at the one k-point (¼, ¼, ¼) and at the film's own fixed lattice. r²SCAN found the structures, with the middle of a smooth cutoff at 330 eV in the searches and then at 540 eV. HSE06, DD-PBE0 and HISS are single points at those structures, at 510 eV. DD-PBE0 has 1/ε∞ = 0.337 of exact exchange, by the film's calculated ε∞, and HISS is a double range-separated hybrid. An even number of electrons was relaxed without spin, and then tested for a lower magnetic state in r²SCAN, but not in the hybrids. \"HSE06, relaxed\" is no single point, but has each structure converged again in HSE06. At each charge DFT relaxed starting structures about the site. Where a first round of those gave a form of the wanted sort, with an even number of electrons, a learned potential proposed more. The lowest form of that sort was taken, which needn't be the lowest in the cell. Where hops were searched, it then settled, step by step, into any lower minimum that it reaches with its charge kept, either over less than 0.2 eV or, if that minimum is no hop away, by a way no higher than its lowest hop. The film wasn't annealed about it. At −1 it's the ion N³⁻ at the chosen O's site, or within 2.5 Å of it. At 0 that N has one hole, and at +1 it's bonded to a neighbouring O, wherever the two then lie. A lone N with two holes, or one that is bonded to several O, wasn't searched. A single hole counts as trapped if two atoms have at least 0.45 of its spin in r²SCAN, by Hirshfeld's moments. r²SCAN tends to spread a hole, and to distort the film too little about it. It may find none where a hybrid would, and the hybrids' single points may bind one too weakly. That, or a missed form, would make the correlation energy U too low. A formation energy has the Fermi level at the same method's conduction edge, counts N from ½N₂ and O from ½O₂ at rest, and has Kumagai and Oba's correction for a charge's images. A level (q/q′) is the Fermi level at which those charges' lowest forms tie. Unless they say otherwise, levels are counted from the same method's conduction edge in the perfect cell, with its atoms at rest, so a positive one is in the band. The valence edge is that cell's highest filled level, and a level under it means that the holes would rather be in the band. Two charges' forms may lie at different places, and what is calculated from both then includes the energy of that move. The edges are from a 2×2×2 mesh through Γ. Electrons that spread over more than a quarter of the atoms are the band's, and give no value. Atoms' charges and spins, lengths and harmonic wavenumbers are r²SCAN's, the last with all but the defect's own atoms held. A free energy adds the ideal gases, those atoms' modes and an O₂'s spin states, less the chosen O's three modes for each O of the film that those atoms include or replace, and no other change in the film's vibrations or edges. To see whether the glass itself had relaxed, each of r²SCAN's forms was undone and relaxed, which can miss a gain. A form one hop away wasn't, and may include one. It's the end of a hop that was recorded, and others may end lower. In, Ga and Zn count as bonded to O, F or N within 2.65, 2.35 and 2.5 Å, and to Cl within 0.35 more. Two anions are bonded within 2.1 Å, or 2.3 with Cl. A metal's count of O leaves out an added O₂. Its bond to O is broken or made if it passes that length by 0.15 Å on both sides. Coordinates are in Å from the middle of the defect's anions, or from the O that has most of a lone hole, as are a form's distances to the chosen site and to other forms. The film's change leaves out any atom that is added or taken out, with its bonds.", "film's_making": "The film is modelled by 8 cubic, periodic and stoichiometric cells of 168 atoms, with no surface and no hydrogen of their own. A learned potential cooled each from a melt, at 10 K/ps from 1,900 to 700 K, in a swollen box that it then released, which left it less dense, with wider voids. r²SCAN relaxed the cells to zero pressure, though a cube keeps a shear stress of about 1 GPa, and aged them: it put a vacancy (neutral, and +2) or a proton at each O, or a hydride beside each metal atom, relaxed, undid that and relaxed again, and kept any form that was over 0.04 eV lower with no O–O or metal–metal bond. A wider search can still find lower ones. A sputtered or ALD film isn't made so, and its structure may differ.", "known_errors": "At 30 sites of ten such defects in three compositions, r²SCAN's search was repeated with up to twice the starts and other random shakes. Of their 55 forms, 51 kept their energy within 0.05 eV. The other four differed by 0.3 to 0.5 eV (20 to 35% of r²SCAN's mean gap), two each way, so a search can miss a lower form. In cells four times as large, relaxed again in r²SCAN at the lower cutoff and with no new search, 55 formation energies moved by 0.13 eV, and 39 levels by 0.12 (root mean squares; both about 9% of that gap). Those of charged added O, of two holes and of two trapped electrons moved by up to 0.5. At the same structures, 16 r²SCAN levels differed in VASP by 0.04 eV, and 47 formation energies by 0.08 (root mean squares; 3 and 6% of that gap). From each method's conduction edge, 27 two-electron levels of added O, and of N, F or Cl in an O's place, lay on average 0.60 eV higher in r²SCAN than in the RPA with G₀W₀'s edge, and 0.42 higher in HSE06 (20 and 14% of G₀W₀'s gap). DD-PBE0's and HISS's differed from the RPA's by 2 and 4% of it (root mean squares).", "lab_check": "No energy or level of this defect in an amorphous film was compared with a measurement, so those and their trends with composition are unchecked. In crystals, the enthalpies of making Zn₃N₂, GaN and InN from their metals' oxides and N₂, with O₂ given off, were compared with measured ones, at 298 K and with r²SCAN's harmonic modes. HSE06's were 8% too low (0.39 eV for each N; a root mean square), which misses our bar of 0.2 eV, DD-PBE0's 8%, r²SCAN's 6% and HISS's 3%. HSE06's changes between metals were off by 22% of the measured changes, within our bar of 50%. In crystalline ZnO, the (0/−1) level's depth under the conduction edge was compared with a measured optical threshold. HSE06's was 45% too shallow (0.95 eV), which misses our bar of 0.3 eV, r²SCAN's 72%, DD-PBE0's 30% and HISS's 27%, though a threshold can overstate a level's depth. There HSE06 puts most of the neutral form's hole on N, as is observed. The level's change between oxides is unchecked. HSE06's gap of amorphous InGaZnO₄ is 21% under measured ones, and DD-PBE0's and HISS's are 8 to 9% over.", "cell": {"atoms": "In24 Ga24 Zn24 O96", "side_Å": 13.98, "film's_density_g/cm³": 4.75}, "site": "cell 8, site 141 (In2Ga), an O that was chosen at random, apart from its cell's others", "that_O_in_the_perfect_film": {"its_metals_(and_how_many_O_each_has)": "Ga at 1.83 Å (4 O), In at 2.10 Å (5 O), In at 2.21 Å (6 O)", "Bader_charge_e": -1.32, "electron's_potential_energy_over_the_mean_at_O_eV": 0.06, "atoms_within_3.5_Å_of_it_xyz": "O 0.00 0.00 0.00; Ga -1.25 0.61 1.18; In -0.64 -0.11 -1.99; In 1.87 -0.98 0.63; O -1.73 -0.90 2.20; O 1.47 -0.10 2.58; O 1.23 0.06 -2.77; O -2.72 1.35 0.40; O -0.70 2.03 2.23; O 3.04 0.44 -0.39; O 0.92 -2.62 1.58; Zn 1.19 1.83 2.40; O -1.41 1.93 -2.34; O -2.69 -0.38 -1.98; O -0.18 -2.18 -2.57; O 2.35 -2.26 -1.00"}, "cell's_gap_eV": {"r²SCAN": 1.48, "HSE06": 2.58, "DD-PBE0": 4.12, "HISS": 3.45, "HSE06, relaxed": 2.63}, "calculated_static_permittivity_in_the_correction": 8.0, "charges": [{"charge": "+1", "starting_structures": "33, of which 2 shared their charge with a band, or had no bond to hold it", "it_is": "N bonded to an O", "bonds": ["O–N at 1.509 Å"], "its_anions": [{"atom": "O", "its_metals_(and_how_many_O_each_has)": "Ga at 1.91 Å (4 O), In at 2.33 Å (5 O)", "Bader_charge_e": -0.92}, {"atom": "N", "its_metals_(and_how_many_O_each_has)": "Ga at 1.96 Å (3 O), In at 2.22 Å (4 O), In at 2.31 Å (5 O)", "Bader_charge_e": -0.87}], "from_the_chosen_site_Å": 1.31, "film's_change": {"furthest_move": "O by 1.80 Å", "move_over_0.5_Å": "3 O and 1 Ga", "bonds_broken": "1 In–O and 1 Zn–O", "bonds_made": "1 In–O"}, "atoms_within_3.5_Å_xyz": "O 0.47 0.54 -0.24; N -0.47 -0.54 0.24; Ga -1.96 0.00 1.39; In -1.55 -0.83 -1.68; Ga 2.03 1.22 0.61; In 1.19 -1.81 1.24; In 1.49 0.76 -2.32; O 0.17 -0.70 -2.79; O 1.69 -2.54 -0.69; O 0.46 -0.84 3.04; O 1.29 2.25 1.86; Zn 0.25 1.13 2.98; O 3.01 -0.12 1.42; O -1.59 1.33 2.61; O -2.39 1.17 -2.08; O 2.73 1.83 -0.92; Ga 0.73 -2.43 -2.29", "its_own_atoms'_wavenumbers_cm⁻¹": [815, 569, 518, 460, 334, 200], "formation_energy_eV": {"r²SCAN": 5.97, "HSE06": 6.3, "DD-PBE0": 7.11, "HISS": 7.08, "HSE06, relaxed": 6.31}, "of_which_the_images'_correction_in_r²SCAN_eV": 0.14, "to_add_for_a_free_energy_eV": {"against": "1 bar of N₂ and 0.2 bar of O₂", "100 °C": -0.06}}, {"charge": "0", "starting_structures": "6, of which 1 shared their charge with a band, or had no bond to hold it", "its_anions": [{"atom": "N", "its_metals_(and_how_many_O_each_has)": "Ga at 1.89 Å (3 O), In at 2.15 Å (4 O), In at 2.25 Å (5 O)", "Bader_charge_e": -1.14, "spin": 0.83}], "atoms_with_at_least_0.1_of_the_hole's_spin": [{"atom": "N", "its_metals_(and_how_many_O_each_has)": "Ga at 1.89 Å (3 O), In at 2.15 Å (4 O), In at 2.25 Å (5 O)", "Bader_charge_e": -1.14, "spin": 0.83, "is_the_defect's_own_atom": true}], "from_the_chosen_site_Å": 0.08, "film's_change": {"furthest_move": "In by 0.09 Å"}, "atoms_within_3.5_Å_xyz": "N 0.00 0.00 0.00; Ga -1.29 0.72 1.19; In -0.66 -0.05 -2.05; In 1.94 -0.94 0.65; O -1.74 -0.83 2.18; O 1.50 -0.04 2.61; O 1.21 0.15 -2.83; O 3.04 0.52 -0.43; O -2.76 1.45 0.39; O 0.93 -2.56 1.59; O -0.70 2.12 2.24; Zn 1.18 1.88 2.41; O -0.18 -2.10 -2.63; O 2.35 -2.19 -1.03; O -1.42 2.01 -2.35; O -2.73 -0.29 -2.04; In -0.01 -1.50 3.11", "formation_energy_eV": {"r²SCAN": 4.55, "HSE06": 4.59, "DD-PBE0": 4.6, "HISS": 4.68, "HSE06, relaxed": 4.6}}, {"charge": "−1", "starting_structures": "22", "it_is": "a nitride ion", "its_anions": [{"atom": "N", "its_metals_(and_how_many_O_each_has)": "Ga at 1.82 Å (3 O), In at 2.06 Å (4 O), In at 2.09 Å (4 O)", "Bader_charge_e": -1.6}], "from_the_chosen_site_Å": 0.19, "film's_change": {"furthest_move": "O by 0.18 Å"}, "atoms_within_3.5_Å_xyz": "N 0.00 0.00 0.00; Ga -1.33 0.44 1.16; In -0.68 -0.23 -1.93; In 1.68 -1.11 0.55; O 1.46 -0.28 2.62; Zn 1.06 1.62 2.36; O -0.83 1.82 2.35; O -1.82 -1.07 2.26; O 3.06 0.22 -0.39; O 1.16 -0.09 -2.87; O -2.84 1.19 0.42; O -1.53 1.81 -2.37; O 0.92 -2.81 1.63; O -2.76 -0.51 -2.05; O 2.29 -2.43 -1.02", "its_own_atoms'_wavenumbers_cm⁻¹": [758, 658, 229], "highest_filled_Kohn–Sham_level,_where_it's_over_the_valence_edge_and_lies_at_the_defect,_from_the_conduction_edge_eV": {"r²SCAN": -0.42, "HSE06": -1.27, "DD-PBE0": -2.71, "HISS": -2.0, "HSE06, relaxed": -1.3}, "formation_energy_eV": {"r²SCAN": 4.28, "HSE06": 4.05, "DD-PBE0": 3.51, "HISS": 3.95, "HSE06, relaxed": 4.02}, "of_which_the_images'_correction_in_r²SCAN_eV": 0.16, "to_add_for_a_free_energy_eV": {"against": "1 bar of N₂ and 0.2 bar of O₂", "100 °C": -0.05}}], "between_the_charges'_forms_in_r²SCAN_Å": {"+1 and 0": 1.4, "+1 and −1": 1.2, "0 and −1": 0.3}, "levels_from_the_conduction_edge_eV": {"(+1/−1)": {"r²SCAN": -0.85, "HSE06": -1.12, "DD-PBE0": -1.8, "HISS": -1.57, "HSE06, relaxed": -1.14}, "(+1/0)": {"r²SCAN": -1.43, "HSE06": -1.7, "DD-PBE0": -2.51, "HISS": -2.4, "HSE06, relaxed": -1.71}, "(0/−1)": {"r²SCAN": -0.27, "HSE06": -0.54, "DD-PBE0": -1.09, "HISS": -0.73, "HSE06, relaxed": -0.58}}, "those_levels_over_the_valence_edge_eV": {"(+1/−1)": {"r²SCAN": 0.63, "HSE06": 1.46, "DD-PBE0": 2.32, "HISS": 1.89, "HSE06, relaxed": 1.48}, "(+1/0)": {"r²SCAN": 0.05, "HSE06": 0.88, "DD-PBE0": 1.61, "HISS": 1.05, "HSE06, relaxed": 0.92}, "(0/−1)": {"r²SCAN": 1.21, "HSE06": 2.05, "DD-PBE0": 3.03, "HISS": 2.72, "HSE06, relaxed": 2.05}}, "correlation_energy_U,_the_second_electron's_level_less_the_first's_eV": {"r²SCAN": 1.16, "HSE06": 1.17, "DD-PBE0": 1.42, "HISS": 1.67, "HSE06, relaxed": 1.13}, "stablest_of_these_charges_at_the_conduction_edge,_before_any_hop": {"r²SCAN": "−1", "HSE06": "−1", "DD-PBE0": "−1", "HISS": "−1", "HSE06, relaxed": "−1"}, "those_methods_agree_on_it": true, "formation_energy_of_this_site's_bare_vacancy,_before_any_settling_elsewhere,_by_charge_eV": {"+2": {"r²SCAN": 4.48, "HSE06": 4.65, "DD-PBE0": 6.02, "HISS": 5.68, "HSE06, relaxed": 4.7}, "0": {"r²SCAN": 3.22, "HSE06": 3.1, "DD-PBE0": 3.35, "HISS": 3.73, "HSE06, relaxed": 3.1}}, "energy_of_filling_it_from_½N₂,_with_electrons_at_the_conduction_edge_eV": {"from charge 0 to −1": {"r²SCAN": 1.06, "HSE06": 0.95, "DD-PBE0": 0.16, "HISS": 0.21, "HSE06, relaxed": 0.92}, "from charge +2 to −1": {"r²SCAN": -0.2, "HSE06": -0.6, "DD-PBE0": -2.51, "HISS": -1.73, "HSE06, relaxed": -0.68}}, "note_on_the_runs": "A run of rough relaxations has up to four, with the time of all and the steps of the longest.", "run_times": ["rough r²SCAN relaxations of a search, in our DFT code, 30 runs (168 atoms): 90 to 3,633 s each on 4 vCPUs (AMD EPYC, Intel Xeon).", "relaxations with a learned potential, and not DFT, 2 runs (168 atoms): 7 to 9 s each on one shared H100.", "r²SCAN relaxation and single point, in our DFT code, 4 runs (168 atoms): 263 to 1,180 s each on 8 vCPUs (AMD EPYC, Intel Xeon).", "single points in HSE06, DD-PBE0, HISS, with the search for lower states, in our DFT code, 3 runs (168 atoms): 61 to 105 s each on one H100.", "HSE06 relaxation and single point, in our DFT code, 3 runs (168 atoms): 25 to 45 s each on one H100.", "r²SCAN force constants by finite differences, in our DFT code, 3 runs (168 atoms): 375 to 477 s each on 8 vCPUs (AMD EPYC, Intel Xeon).", "the molecule N₂ in each method, with its modes, in our DFT code (2 atoms): 230 s on 8 vCPUs (AMD EPYC).", "the molecule O₂ in each method, in our DFT code (2 atoms): 75 s on one H200.", "rough r²SCAN relaxations of a search, in our DFT code (168 atoms): 61 s on 8 vCPUs (AMD EPYC).", "single points in HSE06, DD-PBE0, HISS, with the search for lower states, in our DFT code (168 atoms): 52 s on one H200.", "HSE06 relaxation and single point, in our DFT code (168 atoms): 23 s on one H200.", "single points in r²SCAN, HSE06, DD-PBE0, HISS, with the search for lower states, in our DFT code (168 atoms): 151 s on one H200.", "single points in HSE06, with the search for lower states, in our DFT code (168 atoms): 49 s on one H200."]}